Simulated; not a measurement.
{"property": "capture of carriers at a defect's level", "host": "β-Ga₂O₃", "formula": "Ga2O3", "space_group": "C2/m", "defect": "Hf on a site of Ga next to N on a site of O", "symbol": "Hf_Ga–N_O", "level": "(+1/0)", "lies_on": "site 2 of Ga's 2 kinds (6 O at a mean 2.00 Å in the crystal) and site 3 of O's 3 kinds (3 Ga at a mean 1.87 Å in the crystal)", "method": "Every value is calculated by DFT, and not measured, in our plane-wave PAW DFT code. Each is under its method's name: the screened hybrid HSE06; DD-r²SCAN, which is r²SCAN with a share of 1/ε∞ = 0.265 of unscreened exact exchange; the middle-range hybrid HISS; or plain r²SCAN, whose gap is too narrow. The cell has 170 sites, on r²SCAN's lattice, with one mean-value k-point and smooth cutoffs centred on 510 eV (HSE06 and HISS) and 540 eV (DD-r²SCAN and r²SCAN). Each charge's start came from a search of many sites, shapes and spins in r²SCAN and HSE06, on an earlier build. HSE06 relaxed those starts. To find two states that a downhill path joins, one charge's structure is then given the other charge and relaxed. Each method relaxed both states at those spins, and followed each along the line through the minima, with closed shells kept unpolarised. Lower electronic states were searched for at both minima's structures, and not at the other points. The points take a looser SCF tolerance than the default, which moved a test's energy by under 0.2 meV. Where the carrier leaves its orbital on the defect, the difference of the two curves is extended as a straight line. Levels have Kumagai and Oba's correction (Phys. Rev. B 89, 195205), and count from that method's own band edges. The ions beyond the cell are added, as a second vibration that a point charge displaces, to the relaxation energies, Huang–Rhys factors, light, barriers and cross-sections. Cross-sections follow Alkauskas, Yan and Van de Walle (Phys. Rev. B 90, 075202), on each method's anharmonic curves. All take HSE06's electron–phonon coupling with the bands within 26 meV of the edge, uncorrected for the cell's charge, and a point charge's Sommerfeld factor at HSE06's harmonic mean mass. That analysis is by our own code. There is no spin–orbit coupling, dispersion term, vibrational entropy or narrowing of the gap by vibrations.", "lab_check": {"result": "This kind missed most of the marks that were set before it was compared with measurements. Only its levels passed. The figures are HSE06's, mostly for Si, Ge and GaN, and no gate oxide or silicon nitride was checked.", "levels": "Passed in HSE06 and DD-r²SCAN, and missed in the other two. 55 of 57 were found, and missed by 0.13 eV on average (10% of the gap), and by up to 0.67. DD-r²SCAN's missed by 0.13, HISS's by 0.18 and r²SCAN's by 0.28. Differences within a host missed by 0.14 eV, which is 90% of their mean size, though those over 0.2 eV had the right sign in 93% of pairs. The only three in oxides (Ga₂O₃ and ZnO) were all about 0.4 eV too shallow (34 to 71% of their depth). HSE06's gaps of GaN and AlN are 8% too narrow, and the other hybrids' 5 to 16% too wide. Oxides' gaps may be further off.", "relaxation_energies": "Missed. 20 were too large by 0.17 eV on average (53% of the measured mean), as an offset and not a factor, and the other hybrids' were larger still. In GaN about 0.07 eV of that comes from how the measured ones are defined. Changes within a host were good to 28%, and those over 0.1 eV had the right sign in 96% of pairs. Ten phonon energies were 37% too low, largely as they leave out the ions beyond the cell.", "light": "Missed. All 16 energies were too low, by 0.45 eV on average (17%; DD-r²SCAN's missed by 12% and HISS's by 11%) and by up to 1.3 in ZnO, though changes over 0.2 eV within a host all had the right sign. Ten widths in GaN were within 11% on average, but their order was unreliable.", "cross_sections": "Missed badly. 30 of 44 got a value. The 16 that release under three times their relaxation energy were off by a median factor of 10, and by up to 10⁵. The other 14 were off by a median factor of about 6,000, and by up to 10¹⁰ or more, nearly all too low, as were all 7 at attractive centres.", "barriers": "Missed. The cross-sections' own had a value for only 11, which missed by 0.02 eV on average, or as much as their size. Of the 16 classical barriers on the curves, 8 were under 0.1 eV, and the rest were 0.12 to 2.3 eV. So a high barrier or a small cross-section here doesn't show that the real capture is slow."}, "known_error": "A random sample, of 69 levels of 25 defects, was repeated in HSE06 in a cell about twice as large, at one k-point. In gaps over 2 eV the levels moved by 0.3% of the gap on average, the relaxation energies by 1.5% of their mean and the barriers by 5% of theirs. In narrower gaps those were 1.3%, 7% and 27%, the last mostly in a few cases. Cross-sections typically moved under twofold, but at worst by over 10⁵ (in Ge). By the later, fuller set of those repeats, about one in nine distances between the minima, and one in seven Huang–Rhys factors, moved by 10% or more. Searching 26 crossings in all coordinates changed their barriers by about 20% of their mean, and lowered 5 by over 0.1 eV. In a small cell, VASP's HSE06 repeated 172 sums of the two relaxation energies to 0.3% of their mean in the wider gaps, and to 0.5% in the narrower. In one more it ended in another electronic state, and was 55% higher. A barrier that rests on an extended curve is rough. Searching 61 defects again, with three times the random moves, found a lower state at 7 of their 183 stable charges (4%).", "definitions": "Q is the mass-weighted distance along the straight line from the higher charge's minimum (x = 0) to the lower's (x = 1). A charge's relaxation energy is its energy at the other's structure above its own minimum. Its phonon energy is from the cell's curvature along Q about that minimum, and its Huang–Rhys factor counts the phonons in its relaxation. A barrier on the curves is the least classical energy at which the two states meet, with the carrier at its band's edge. Tunnelling or a crossing off the line can make a real activation energy far lower, and a repulsive centre's field adds to it. Marcus's is (released − λ)²/4λ, for the mean relaxation energy λ, where the two are within twofold. A capture is inverted if it releases more than the final charge's relaxation energy. Light's energies are vertical ones, between the level and that band's edge. They're given where they lie in the gap and both charges keep the carrier on the defect, and don't show that it glows. A width is at half height, for a Gaussian. It takes one vibration along the line for all those in the cell, and so is narrower than they would give wherever soft and stiff ones both take part. A cross-section is for direct capture by many phonons alone, into one final structure, and is the coefficient over √(3kT/m), with the density-of-states mass. It leaves out capture through excited or hydrogen-like states, other vibrations, Auger capture and light, so a real one can be far larger. The carrier is taken to be in its band, though many oxides trap holes by themselves. A host's atom between the sites, with an empty site beside it, has sometimes just swung aside by about 1 Å, with its bonds whole. A small v is a vacancy.", "notes_with_values_in_HSE06_unless_they_name_another_method": ["In this host HSE06 traps a hole with no defect, about 0.24 eV from its band's edge. So a defect binds one only by as much as its level is deeper than that.", "Some of these results are doubtful; see the notes after them."], "band_gap_eV": {"HSE06": 4.21, "DD-r²SCAN": 5.54, "HISS": 5.39, "r²SCAN": 3.02}, "level_above_valence_band_eV": {"HSE06": 2.07, "DD-r²SCAN": 2.91, "HISS": 2.8, "r²SCAN": 1.28}, "distance_between_the_minima_u½Å": {"HSE06": 2.56, "DD-r²SCAN": 2.59, "HISS": 2.57, "r²SCAN": 2.54}, "longest_move_of_an_atom_Å": {"HSE06": 0.17, "DD-r²SCAN": 0.16, "HISS": 0.15, "r²SCAN": 0.17}, "part_of_each_relaxation_energy_from_ions_beyond_the_cell_eV": 0.3, "states": [{"charge": 1, "net_spin_μB": 1, "structure_in_HSE06": "One Hf lies on a 6-fold site of Ga, with 5 O at 2.01 to 2.17 Å and 1 N at 2.12 Å. One N lies on a 3-fold site of O, with 2 Ga at 1.88 Å and 1 Hf at 2.12 Å. Those two atoms are 2.12 Å apart.", "relaxation_energy_eV": {"HSE06": 1.18, "DD-r²SCAN": 1.26, "HISS": 1.29, "r²SCAN": 1.06}, "phonon_energy_meV": {"HSE06": 33, "DD-r²SCAN": 34, "HISS": 34, "r²SCAN": 32}, "Huang_Rhys_factor": {"HSE06": 31.0, "DD-r²SCAN": 32.0, "HISS": 33.0, "r²SCAN": 28.0}}, {"charge": 0, "net_spin_μB": 0, "structure_in_HSE06": "One Hf lies on a 6-fold site of Ga, with 1 N at 1.94 Å and 5 O at 2.05 to 2.20 Å. One N lies on a 3-fold site of O, with 2 Ga at 1.82 Å and 1 Hf at 1.94 Å. Those two atoms are 1.94 Å apart.", "relaxation_energy_eV": {"HSE06": 1.25, "DD-r²SCAN": 1.31, "HISS": 1.34, "r²SCAN": 1.16}, "phonon_energy_meV": {"HSE06": 36, "DD-r²SCAN": 37, "HISS": 38, "r²SCAN": 35}, "Huang_Rhys_factor": {"HSE06": 30.0, "DD-r²SCAN": 31.0, "HISS": 31.0, "r²SCAN": 28.0}}], "electron_capture": {"reaction": "Hf_Ga–N_O(+1) + e⁻ → Hf_Ga–N_O(0)", "centre": "attractive", "energy_released_eV": {"HSE06": 2.14, "DD-r²SCAN": 2.63, "HISS": 2.59, "r²SCAN": 1.75}, "barrier_on_the_curves_eV": {"r²SCAN": 0.08}, "Marcus's_barrier_eV": {"HSE06": 0.18, "DD-r²SCAN": 0.35, "HISS": 0.31, "r²SCAN": 0.09}, "emitted_light_eV": {"HSE06": 0.89, "DD-r²SCAN": 1.32, "HISS": 1.26, "r²SCAN": 0.59}, "its_width_at_0_K_eV": {"HSE06": 0.55, "DD-r²SCAN": 0.57, "HISS": 0.58}, "absorbed_light_that_frees_the_carrier_eV": {"HSE06": 3.32, "DD-r²SCAN": 3.89, "HISS": 3.88, "r²SCAN": 2.81}, "doubts_on_the_cross_section": "An attractive centre often captures much faster through its hydrogen-like states.", "direct_multiphonon_cross_section_at_300_K_cm²": {"HSE06": 2.7e-17, "DD-r²SCAN": 4e-19, "HISS": 9.6e-19, "r²SCAN": 2.3e-16}, "its_range_among_the_hybrids_in_decades": 1.8, "in_HSE06": {"coupling_eV_per_u½Å": 0.0051, "coupling_taken_at": "Hf_Ga–N_O(0)", "Sommerfeld_factor_at_300_K": 7.7, "coefficient_at_300_K_cm³_per_s": 6.1e-10, "cross_section_cm²": {"150 K": 1.8e-17, "450 K": 4.4e-17}, "its_activation_energy_near_300_K_eV": 0.03}}, "hole_capture": {"reaction": "Hf_Ga–N_O(0) + h⁺ → Hf_Ga–N_O(+1)", "centre": "neutral", "energy_released_eV": {"HSE06": 2.07, "DD-r²SCAN": 2.91, "HISS": 2.8, "r²SCAN": 1.28}, "barrier_rests_on_an_extended_curve_in": "r²SCAN", "barrier_on_the_curves_eV": {"r²SCAN": 0.01}, "Marcus's_barrier_eV": {"HSE06": 0.15, "DD-r²SCAN": 0.51, "HISS": 0.42, "r²SCAN": 0.01}, "emitted_light_eV": {"HSE06": 0.89, "DD-r²SCAN": 1.65, "HISS": 1.51, "r²SCAN": 0.21}, "its_width_at_0_K_eV": {"HSE06": 0.54, "DD-r²SCAN": 0.56, "HISS": 0.57}, "absorbed_light_that_frees_the_carrier_eV": {"HSE06": 3.31, "DD-r²SCAN": 4.22, "HISS": 4.13, "r²SCAN": 2.43}, "direct_multiphonon_cross_section_at_300_K_cm²": {"HSE06": 1.8e-17, "DD-r²SCAN": 2.5e-21, "HISS": 2.7e-20, "r²SCAN": 1.3e-15}, "its_range_among_the_hybrids_in_decades": 3.9, "in_HSE06": {"coupling_eV_per_u½Å": 0.0076, "coupling_taken_at": "Hf_Ga–N_O(+1)", "Sommerfeld_factor_at_300_K": 1.0, "coefficient_at_300_K_cm³_per_s": 1.1e-10, "cross_section_cm²": {"150 K": 1e-17, "450 K": 3.5e-17}, "its_activation_energy_near_300_K_eV": 0.04}}, "agreement_between_methods": {"the_level_lies": {"in the gap's lower half": "HSE06 and r²SCAN", "in the gap's upper half": "DD-r²SCAN and HISS"}, "the_lower_barrier_on_the_curves_is": {"neither, within 0.05 eV or both too high": "HSE06", "the electron's": "DD-r²SCAN and HISS", "the hole's": "r²SCAN"}, "the_electron's_capture_is": {"inverted": "HSE06, DD-r²SCAN, HISS and r²SCAN"}, "the_hole's_capture_is": {"inverted": "HSE06, DD-r²SCAN, HISS and r²SCAN"}, "range_of_λ_among_the_hybrids_as_percent_of_its_mean": 8}, "atoms_in_HSE06": {"orbital_that_takes_the_carrier": "By Löwdin's projections at x = 0.5 and one k-point, which can make like atoms differ, it has 69% on N1 (mostly p), 8% on Hf1 (mostly d) and 5% on O6 (mostly p), and 1% on the half of the atoms that is furthest from the defect.", "bonds_and_near_distances_that_change_most_Å_from_+1_to_0": ["Hf1–N1 2.116 → 1.944", "O3–Hf1 2.074 → 2.201", "Ga2–N1 1.878 → 1.817", "Ga1–N1 1.878 → 1.817", "O3–Ga4 2.137 → 2.083", "O3–Ga3 2.135 → 2.085"], "columns": "atom | place at x = 0, in Å from the defect's middle | move to x = 1, in Å | moments at x = 0 and 1, in μB | Bader charges likewise", "nearest_atoms": ["Hf1 | 1.05 0.00 0.12 | -0.15 0.00 0.01 | 0.04 0.00 | 2.74 2.67", "N1 | -1.05 0.00 -0.12 | 0.03 0.00 -0.03 | 0.74 0.00 | -1.24 -1.70", "Ga1 | -2.02 1.58 -0.43 | 0.05 -0.06 0.00 | 0.03 0.00 | 1.93 1.91", "Ga2 | -2.02 -1.58 -0.44 | 0.05 0.06 0.01 | 0.03 0.00 | 1.93 1.91", "O1 | 1.32 1.62 -1.04 | 0.04 0.01 0.01 | 0.01 0.00 | -1.35 -1.36", "O2 | 1.33 -1.62 -1.04 | 0.04 -0.01 0.01 | 0.01 0.00 | -1.35 -1.36", "O3 | 2.98 0.00 0.89 | -0.02 0.00 0.03 | 0.00 0.00 | -1.37 -1.38", "O4 | 0.83 -1.54 1.62 | 0.00 -0.02 0.02 | 0.00 0.00 | -1.37 -1.37", "O5 | 0.82 1.54 1.62 | 0.00 0.02 0.02 | 0.00 0.00 | -1.37 -1.37", "O6 | -1.50 0.01 2.49 | -0.03 0.00 0.17 | 0.06 0.00 | -1.32 -1.34", "O7 | -0.15 0.00 -2.91 | 0.03 0.00 -0.12 | 0.03 0.00 | -1.34 -1.34", "Ga3 | 2.73 1.55 2.33 | -0.01 -0.02 -0.02 | 0.00 0.00 | 2.05 2.05", "Ga4 | 2.74 -1.56 2.33 | -0.01 0.02 -0.02 | 0.00 0.00 | 2.05 2.05"]}, "curves_in_HSE06": {"columns": "x | Q in u½Å | the cell's energy in eV above its own minimum, of Hf_Ga–N_O(+1) | of Hf_Ga–N_O(0). Brackets mark a point that the curve leaves out, as one charge's electrons are changing their state there or before it, and a dash one that wasn't obtained.", "points": ["-1.77 | -4.54 | 2.606 | (5.836)", "-1.30 | -3.33 | 1.401 | (4.340)", "-0.85 | -2.17 | 0.597 | 2.985", "-0.40 | -1.03 | 0.137 | 1.803", "0.00 | 0.00 | 0.000 | 0.949", "0.25 | 0.64 | 0.054 | 0.546", "0.50 | 1.28 | 0.216 | 0.248", "0.75 | 1.92 | 0.492 | 0.064", "1.00 | 2.56 | 0.885 | 0.000", "1.37 | 3.52 | 1.693 | 0.151", "1.74 | 4.46 | (2.695) | 0.616", "2.10 | 5.37 | (3.553) | 1.418", "2.46 | 6.30 | – | 2.621"]}, "host_crystal": {"primitive_cell_Å": ["0.0000 3.0398 0.0000", "-1.3888 0.0000 5.6410", "6.1283 -1.5199 0.0022"], "supercell_matrix": [[-2, -2, -1], [-4, 1, 0], [1, -1, -2]], "nearest_image_Å": 12.6, "means_over_directions_in_r²SCAN": {"optical_permittivity": 3.78, "static_permittivity": 11.0, "mean_longitudinal_optical_phonon_meV": 80}, "masses_of_one_band_and_valley_in_HSE06": {"electron": {"density_of_states": 0.27, "harmonic_mean": 0.27}, "hole": {"density_of_states": 3.7, "harmonic_mean": 3.6}}}, "notes_on_the_results": {"notes_with_values_in_HSE06_unless_they_name_another_method": ["This Hf_Ga–N_O(0) lies 0.37 eV above the lowest that was found at that charge, which lies on site 2 of Ga's 2 kinds (6 O at a mean 2.00 Å in the crystal) and site 2 of O's 3 kinds (4 Ga at a mean 2.01 Å in the crystal). The level between the two charges' lowest states, which needs a change of site, is at 1.70 eV from the valence band's edge.", "In the search for starts this pair at +1 lay above its separated parts at every Fermi level, so there it isn't bound, and would last only while they can't move."]}, "run_times": ["HSE06 relaxation and search for lower electronic states in our DFT code, 4 runs (170 atoms): 25 to 51 s each on one H100.", "HSE06 in our DFT code: both charges' relaxations, the points of both curves, and the searches for lower electronic states (170 atoms): 222 s on one H100.", "HSE06 relaxation of the perfect supercell, and band edges in the primitive cell, in our DFT code (170 atoms): 19 s on one H200.", "HSE06 electron–phonon couplings with the band edges in our DFT code (170 atoms): 193 s on one H100.", "DD-r²SCAN in our DFT code: both charges' relaxations, the points of both curves, and the searches for lower electronic states (170 atoms): 251 s on one H100.", "DD-r²SCAN relaxation of the perfect supercell, and band edges in the primitive cell, in our DFT code (170 atoms): 17 s on one H200.", "HISS in our DFT code: both charges' relaxations, the points of both curves, and the searches for lower electronic states (170 atoms): 275 s on one H100.", "HISS relaxation of the perfect supercell, and band edges in the primitive cell, in our DFT code (170 atoms): 51 s on one H200.", "r²SCAN in our DFT code: both charges' relaxations, the points of both curves, and the searches for lower electronic states (170 atoms): 1,263 s on 32 vCPUs (Intel Xeon Platinum 8488C).", "r²SCAN relaxation of the perfect supercell, and band edges in the primitive cell, in our DFT code (170 atoms): 20 s on 32 vCPUs (AMD EPYC)."]}